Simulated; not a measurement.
{"formula": "VMn3Ni12", "space_group": "P4/mmm", "property": "magnetic ground state among collinear orders", "method": {"name": "r²SCAN", "program": "dft", "known_error": "On metals of V to Ni other than oxides and halides in our tests, it told rightly whether a magnet has a net moment or is an antiferromagnet in 82 of 96, made strong magnets' net moments 14% too large on average, and gave moments to 13 of 22 that have no magnetic order. Its competing phases and elements may have used any of our builds. Put on one zero, their energies agreed within 0.13 meV per atom in nine of ten, but about one magnetic run in fifty ended in another state."}, "notes": ["The moments are spins alone, and a site's is that within a sphere whose radius is about 0.4 of its atom's shortest bond.", "A label such as Mn1 counts that element's sites, in the structure's order.", "Plain r²SCAN's moments in the antiferromagnetic metals that we tested were about right where the measured ones are large, but 1 to 2 μB too high where those are about 2 μB or less. Plain r²SCAN also gives moments, small or large, to many metals that have no magnetic order."], "caution": "Some of these results are doubtful; see the notes after them.", "structure": {"cell": {"a": 3.542, "c": 14.16}, "sites": [["V", "1a", 0, 0, 0], ["Mn", "1b", 0, 0, 0.5], ["Mn", "2g", 0, 0, 0.2508], ["Ni", "1c", 0.5, 0.5, 0], ["Ni", "1d", 0.5, 0.5, 0.5], ["Ni", "2h", 0.5, 0.5, 0.2471], ["Ni", "4i", 0, 0.5, 0.121], ["Ni", "4i", 0, 0.5, 0.3745]], "relaxed_in": "r²SCAN", "starting_structure": "a calculated one from the Alexandria database"}, "values": {"magnetic_order": "antiferromagnetic", "kind_of_order_is_decided_in_this_method": false, "net_moment_μB_per_formula_unit": 0.0, "site_moments_μB": {"Mn1": [3.54, -3.54], "Mn2": [3.61, -3.61], "Ni2": [0.76, -0.76], "Ni3": [0.7, -0.7], "Ni4": [0.41, -0.41], "Ni5": [0.75, -0.75]}, "list_of_orders": [{"order": "parallel spins", "energy_meV_per_magnetic_atom": 0}, {"order": "the ground state's order (spins opposed in none of the Mn1–Mn2 pairs at 3.53 Å, none of the Mn1–Mn1 pairs at 3.54 Å, none of the Mn2–Mn2 pairs at 7.06 Å, none at 7.08 Å and all at 7.10 Å)", "energy_meV_per_magnetic_atom": 0.5}, {"order": "spins opposed in half of the Mn1–Mn2 pairs at 3.53 Å, none of the Mn1–Mn1 pairs at 3.54 Å, all of the Mn2–Mn2 pairs at 7.06 Å, none at 7.08 Å and all at 7.10 Å", "energy_meV_per_magnetic_atom": 40}, {"order": "spins opposed in all of the Mn1–Mn2 pairs at 3.53 Å, none of the Mn1–Mn1 pairs at 3.54 Å, none of the Mn2–Mn2 pairs at 7.06 Å, none at 7.08 Å and none at 7.10 Å", "energy_meV_per_magnetic_atom": 71}]}, "ground_state": {"method": "r²SCAN", "program": "dft", "energy_above_hull_meV_per_atom": 6}, "notes_on_the_results": {"notes": ["By their coarse meshes of k-points, the list's energies can be several meV off.", "The magnetic order is undecided, since the lowest states are too close to rank with confidence. One of them has a net moment of 16.6 μB per formula unit, and the values are for another. Spins are parallel out to 6.66 Å, and opposed in all of the Ni3–Ni3 pairs at 7.00 Å and in none of the Mn2–Mn2 pairs at 7.06 Å. That leaves out the Ni atoms with smaller moments.", "This is the lowest state found from 16 collinear starts. The list's distances and energies, per magnetic atom, are from rougher runs with fewer k-points, on the structure relaxed from parallel spins. With the full k-points, and relaxed only where that promised a gain, this state lies 0.3 meV per magnetic atom below parallel spins. Relaxing this order promised next to no gain, so its structure is the one to which the parallel start relaxed. The list leaves out further states, from +55 up. The atoms that count as magnetic here are all of the Mn and 7/12 of the Ni."]}}